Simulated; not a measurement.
{"formula": "La8Bi3Sb3", "space_group": "C2", "property": "Mössbauer parameters", "of": {"nucleus": "121Sb"}, "method": {"name": "r²SCAN+rVV10", "program": "dft", "known_error": "In our tests its isomer shifts missed 16 measured ones by 0.5 mm/s on average, and its quadrupole couplings missed 83 measured ones of various elements, three of them Sb's, by 10% in the median."}, "notes": ["The parameters are for atoms at rest. Velocities are for the γ ray of 37.13 keV. The coupling is eQVzz, for the ground level's tabulated quadrupole moment Q of −543 mb (Stone, IAEA, INDC(NDS)-0833, 2021). A site's number counts its element's sites in the structure's order.", "The hyperfine field rests on the calculated magnetic order, leaves out its orbital and dipolar parts, and isn't given as a value. At Sb in Pd₂MnSb it was 15% too large (Phys. Rev. C 13, OSTI 7362589).", "The isomer shift is against InSb, from the density at the nucleus by a straight line that is fitted to the measured shifts of 16 sites. In our tests that line put InSb itself at +0.47 mm/s, and not at zero. How well it ranks similar crystals hasn't been tested.", "Spin–orbit coupling is left out, which can move the gradients at and beside Bi and Sb. In our tests it moved some heavy elements' by next to nothing, and Bi's in Bi₂Se₃ by over half.", "The gradients are those of the magnetic state, whose order, uneven filling of the orbitals or slight distortion can give a site a gradient or an asymmetry that the structure's symmetry forbids."], "caution": "The crystal's structure or ground state is in some doubt; see the notes after the results.", "structure": {"cell": {"a": 13.811, "b": 9.764, "c": 9.751, "beta": 134.88}, "sites": [["La", "4c", 0.0729, 0, 0.395], ["La", "4c", 0.0751, 0.3627, 0.2596], ["La", "4c", 0.1744, 0.6094, 0.7402], ["La", "4c", 0.1808, 0.7539, 0.1128], ["Bi", "2a", 0, 0.0605, 0], ["Bi", "4c", 0.2481, 0.4309, 0.1209], ["Sb", "2b", 0, 0.3029, 0.5], ["Sb", "4c", 0.1235, 0.6821, 0.3717]], "relaxed_in": "r²SCAN+rVV10", "starting_structure": "a calculated one from the Materials Project"}, "values": {"sites": {"Sb1": {"isomer_shift_mm_per_s": 1.29, "quadrupole_coupling_mm_per_s": -3.24, "Vzz_1e21_V_per_m2": 7.4, "asymmetry": 0.25, "Vzz_axis": "along b", "contact_hyperfine_field_T": null}, "Sb2": {"isomer_shift_mm_per_s": 1.27, "quadrupole_coupling_mm_per_s": -3.3, "Vzz_1e21_V_per_m2": 7.54, "asymmetry": 0.1, "Vzz_axis": "at 80° to its shortest bond (to La)", "contact_hyperfine_field_T": null}}, "mean_isomer_shift_mm_per_s": 1.27}, "ground_state": {"method": "r²SCAN+rVV10", "program": "dft", "energy_above_hull_meV_per_atom": 13, "magnetic_order": "ferromagnetic", "kind_of_order_is_decided_in_this_method": false}, "notes_on_the_results": {"notes": ["At Sb1 the calculation gives a contact hyperfine field of −4.1 T, counted as positive along the crystal's net spin moment.", "At Sb2 the calculation gives a contact hyperfine field of −3.8 T, counted as positive along the crystal's net spin moment.", "By Löwdin's projections, Sb1's valence shell holds 1.51 s and 3.79 p electrons, of which the p orbital along the axis of Vzz holds 1.26 electrons, and the two across it 1.27 each on average; Sb2's valence shell holds 1.51 s and 3.79 p electrons, of which the p orbital along the axis of Vzz holds 1.26 electrons, and the two across it 1.27 each on average. These counts move charge from anions to cations, so they compare only between sites with like neighbours, and to about 0.03 electron. In our tests an imbalance of under 0.2 electron followed the gradient poorly. In a few test crystals an s electron was worth about −19 mm/s of shift, and a p electron +1.", "The remaining notes are on the crystal's structure and ground state.", "The magnetic order is undecided, since the lowest states are too close to rank with confidence. DFT often gives a metal weak moments that the real one lacks, so this one's may not be real."]}, "run_times": {"this_property": ["r²SCAN+rVV10 single point with electric field gradients, 2 runs (14 atoms, spin-polarised): 2.7 min (192 k-points) and 5.4 min (448 k-points) on 16 vCPUs (AMD EPYC).", "r²SCAN+rVV10 single point (14 atoms, 192 k-points, spin-polarised): 3.2 min on 16 vCPUs (AMD EPYC).", "Together these used 3.0 vCPU-hours."]}}